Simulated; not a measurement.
{"formula": "MnPd4Al3", "space_group": "R-3m", "property": "plasma frequency and Fermi velocity", "method": {"name": "r²SCAN", "program": "The DFT code and BoltzTraP2 26.3.1", "known_error": "In our tests on 28 metals, its plasma frequencies missed the measured ones by 13% in the median and were mostly too high, most of all in the magnets Fe and FeSn, at 1.7 and 2.6 times the measured."}, "notes": ["BoltzTraP2 interpolated the bands from 3818 irreducible k-points. The sums over the Fermi surface are at 300 K, without spin–orbit coupling. The plasma frequency is Drude's, unscreened. All electrons are taken to have one mean free path λ, which isn't calculated. Correlations that make electrons heavier are left out.", "These are the figures of the magnetic order that is given, and can change much with that order.", "The remaining notes are on the crystal's structure and ground state.", "r²SCAN can give a metal moments that are too large, or that the real one lacks, and can choose the wrong order."], "structure": {"cell": {"a": 4.334, "c": 21.242}, "sites": [["Mn", "3a", 0, 0, 0], ["Pd", "6c", 0, 0, 0.1278], ["Pd", "6c", 0, 0, 0.3782], ["Al", "3b", 0, 0, 0.5], ["Al", "6c", 0, 0, 0.2516]], "relaxed_in": "r²SCAN", "starting_structure": "a calculated one from the Alexandria database"}, "values": {"plasma_frequency_eV": 6.35, "rms_fermi_velocity_1e5_m_per_s": 8.3, "resistivity_times_mean_free_path_1e-16_ohm_m2": 10.6, "lowest_plasma_frequency_eV": 5.35, "highest_plasma_frequency_eV": 6.79, "resistivity_times_mean_free_path_along_best_axis_1e-16_ohm_m2": 9.55, "resistivity_times_mean_free_path_along_worst_axis_1e-16_ohm_m2": 13.7, "spin_polarisation_of_current_percent": 22}, "ground_state": {"method": "r²SCAN", "program": "dft", "energy_above_hull_meV_per_atom": 19, "magnetic_order": "ferromagnetic"}, "notes_on_the_results": {"notes": ["The plasma frequency is 6.79 eV in the ab plane and 5.35 along c, with a root mean square of 6.35.", "The resistivity times λ is 9.55 × 10⁻¹⁶ Ω m² in the ab plane and 13.7 along c, with a harmonic mean of 10.6.", "The mean plasma frequency is 4.97 eV for the majority spin and 3.95 eV for the minority spin, which add in squares. In these sums the two spins have 0.15 and 0.17 states per eV and atom, with root-mean-square velocities of 9.52 and 7.07 × 10⁵ m/s. With one relaxation time, the current's spin polarisation is 22%, in favour of the majority spin."]}, "run_times": {"this_property": ["r²SCAN single point with band energies, 15 runs (8 atoms, 864 k-points, spin-polarised): from 11 s (bands at 88 k-points) to 28 s (bands at 636 k-points) on 16 vCPUs (AMD EPYC), summing to 5.3 min.", "BoltzTraP2, band interpolation and Boltzmann transport, 4 runs (8 atoms, 11 bands): from 17 s (512 irreducible k-points) to 28 s (1,248 irreducible k-points) on 4 vCPUs (AMD EPYC), summing to 91 s.", "BoltzTraP2, band interpolation and Boltzmann transport (8 atoms, 11 bands, 3,818 irreducible k-points): 67 s on 32 vCPUs (Intel Xeon).", "Together these used 2.1 vCPU-hours."]}}